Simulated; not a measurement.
{"subject": "Diffusion of one Mo adatom on bare NiSi(010), in the setting Pnma, whose b is the shortest axis", "series": ["Adatoms on bare NiSi(010), in the setting Pnma, whose b is the shortest axis, in which the adatom changes", "Mo adatoms on bare faces of compounds and semiconductors, in which the substrate changes"], "substrate": "The cell has Ni₄₀Si₄₀ and one adatom, in 10.18 × 11.09 Å at 90°, and is 22.1 Å high. The slab was cut from the bulk crystal, with 5 atomic layers. The lowest 2 are held at the bulk's places. Its lattice constants are r²SCAN+rVV10's. This five-layer slab takes a (1×2) distortion of up to 0.5 Å, which is calculated and not a measured one, and an adsorbate can change it. So a structure in which the slab's atoms have moved far can count some of that gain as binding. The clean slab was relaxed in each semilocal method, also from one random shake, which found nothing lower by over 0.02 eV.", "method": {"r²SCAN+rVV10": "Plane-wave PAW in the DFT code, with a cutoff of 510 eV (the middle of a smooth one), 3 × 3 k-points centred on Γ, Gaussian smearing of 0.15 eV extrapolated to zero, and a dipole correction. Spin is collinear, with a free moment. Each site and saddle is converged to 0.03 eV/Å on DFT's own forces, and each saddle's DFT curvature along its path is negative or nearly zero, unless a doubt says otherwise. Forces had an SCF tolerance of 1e-6 eV an atom, which is looser than the default. Each energy had the default, and the program's search for lower electronic states.", "rev-vdW-DF2": "Converged in the same way in the same cell, with a cutoff of 420 eV. Its points began at r²SCAN+rVV10's, and it had no search of its own for other sites or paths.", "RPBE": "Converged in the same way in the same cell, with a cutoff of 420 eV. Its points began at r²SCAN+rVV10's, and it had no search of its own for other sites or paths.", "search": "The learned potential PET-OMat-S v1.0.0, corrected to this case's 44 r²SCAN+rVV10 points, proposed the structures. From 25 unlike places it found 4 sites and traced 11 paths between sites. Exchange with the surface's atoms isn't covered. Every energy here is DFT's, but which sites a saddle joins, and the stability of each point in other directions, rest on that corrected potential.", "left_out": "The energies have no zero-point or thermal part, and no spin–orbit coupling. The cell is neutral, and the surface has no defects but those named."}, "known_errors": ["Against 87 measured barriers on flat faces, mostly of metals, r²SCAN+rVV10's median error is 26% (0.08 eV), more often too high than too low, which misses our mark of 20%. Between cases that share an adatom or a substrate and differ by over 0.1 eV, it has the right order in 169 of 186 pairs, with a mean error of 47% of the mean difference. The measurements have errors too, and those of different laboratories sometimes differ severalfold. Only 9 of them aren't on metals (Ge(001), Si(001), TiO2(110), graphene), and there the median error is 31% (0.09 eV), or 26% in PBEsol.", "Against 26 measured adsorption energies of metal atoms, nearly all on metals, r²SCAN+rVV10's median error is 26% (0.53 eV; always guessing the measured median gives 15%), and it binds too strongly in 21. That misses our mark of 10%.", "A harder search from other starts, begun on another potential, was made for 19 random cases of this sort (4 slower ones, on the less symmetric faces above all, had not ended, and may do worse). It changed 1 of 18 barriers by over 0.03 eV (+0.12 eV), and 3 more had a value in only one of the searches. Rearranged structures are only met by chance, and it met one over 0.1 eV below the usual search's lowest in 4 of those cases. In one its lowest site was 0.1 eV (3%) lower.", "Thicker or wider slabs of this sort weren't tried with an adatom."], "meanings": "An adsorption energy is from the clean slab and the free atom, and is negative where the atom binds. A barrier for hopping is the highest saddle on the lowest route that was found from the adatom's lowest site to a copy of it, less that site's energy. A structure counts as rearranged, and not as a site, if an atom of the slab has left its place, or if the adatom lies over 2 Å below where it would touch the slab from above (by covalent radii).", "doubts": ["Some of these results are doubtful; see the notes after them."], "energies_eV": {"barrier for hopping, in the easiest direction": {"r²SCAN+rVV10": 1.783, "rev-vdW-DF2": 2.069, "RPBE": 1.815}, "barrier for hopping, in any other direction": {"r²SCAN+rVV10": 2.716, "rev-vdW-DF2": 3.002, "RPBE": 2.782}, "adsorption energy": {"r²SCAN+rVV10": -5.262, "rev-vdW-DF2": -5.949, "RPBE": -4.987}}, "agreement_between_methods": ["The barrier for hopping spans 0.286 eV among these 3 methods, or 15% of their mean size.", "The adsorption energy spans 0.962 eV among these 3 methods, or 18% of their mean size.", "They agree on the sign of each energy that more than one of them gives."], "rates_per_second": {"about": "At 25, 100, 250 and 400 °C, for crossing one copy of that saddle from the site that its barrier counts from, by transition-state theory with no tunnelling or recrossing. Every method takes r²SCAN+rVV10's prefactors, which treat the adatom alone, on a held slab, as a quantum harmonic oscillator. The prefactors haven't been checked against measurements, and an error of 0.1 eV in a barrier changes a rate 49-fold at 25 °C and 5.6-fold at 400 °C.", "hopping, in the easiest direction": {"prefactor": "8.5e12, 8.4e12, 8.2e12, 8.2e12 (from vibrations of 5.3, 5.6 and 6.0 THz at the site, and 4.2 and 5.3 THz across the saddle)", "r²SCAN+rVV10": "6.2e-18, 6.9e-12, 5.5e-5, 3.7e-1", "rev-vdW-DF2": "9.1e-23, 9.5e-16, 9.6e-8, 2.6e-3", "RPBE": "1.8e-18, 2.6e-12, 2.7e-5, 2.1e-1", "fastest_over_slowest": "6.8e4, 7.3e3, 5.7e2, 1.4e2"}, "hopping, in any other direction": {"prefactor": "1.8e13, 1.7e13, 1.7e13, 1.7e13 (from vibrations of 5.3, 5.6 and 6.0 THz at the site, and 2.5 and 4.4 THz across the saddle)", "r²SCAN+rVV10": "2.2e-33, 3.6e-24, 1.2e-13, 7.8e-8", "rev-vdW-DF2": "3.2e-38, 5.0e-28, 2.0e-16, 5.6e-10", "RPBE": "1.7e-34, 4.6e-25, 2.7e-14, 2.5e-8", "fastest_over_slowest": "6.8e4, 7.3e3, 5.7e2, 1.4e2"}}, "routes_in_r²SCAN+rVV10": {"barrier for hopping, in the easiest direction": "On the corrected potential the route has 2 moves, of 3.2 and 3.2 Å, and advances by (-5.1, 0.0) Å.", "barrier for hopping, in any other direction": "On the corrected potential the route has 8 moves, of 3.2, 0.2, 2.3, 3.0, 3.2, 3.0, 2.3 and 0.2 Å, and advances by (5.1, -11.1) Å. A move of under 0.3 Å is the surface's own rearrangement, such as a dimer's flip."}, "sites_and_saddles_in_r²SCAN+rVV10": {"lowest site": {"nearest_neighbours_A": "2 Si at 2.41, 1 Si at 2.42, 1 Ni at 2.55, 1 Si at 2.57, 1 Ni at 2.68, 1 Ni at 2.80", "height_over_the_clean_slab's_outermost_atom_A": 0.7, "most_displaced_atom_of_the_slab": "Ni, by 0.53 Å", "adatom's_Bader_charge_e": 0.27, "adatom's_Hirshfeld_moment_muB": 0.61, "cell's_moment_muB": 0.88, "change_in_the_work_function_eV": -0.13, "atoms_around_the_adatom_A": "Mo 0.00 0.00 0.00; Si -2.31 0.33 -0.61; Si -0.19 1.10 -2.14; Si 0.36 -2.33 -0.56; Ni 1.11 2.25 -0.45; Si 2.47 0.42 -0.54; Ni 1.24 -0.77 -2.25; Ni -1.29 -1.29 -2.13; Ni -1.37 2.61 -0.75; Ni -1.41 -3.78 -0.73"}, "saddle of the hop in the easiest direction": {"energy_over_the_lowest_site_eV": 1.783, "nearest_neighbours_A": "1 Si at 2.38, 1 Si at 2.42, 1 Ni at 2.96", "height_over_the_clean_slab's_outermost_atom_A": 1.52, "most_displaced_atom_of_the_slab": "Si, by 0.14 Å", "adatom's_Bader_charge_e": 0.29, "adatom's_Hirshfeld_moment_muB": 3.14, "cell's_moment_muB": 3.27, "change_in_the_work_function_eV": -0.49, "adatom's_rough_share_of_the_motion_along_the_path": 0.93, "atoms_around_the_adatom_A": "Mo 0.00 0.00 0.00; Si 1.33 -1.31 -1.48; Si -1.36 1.41 -1.43; Ni -0.35 -0.21 -2.93; Ni -0.48 -2.64 -1.52; Si 0.52 2.00 -2.99; Ni 2.18 0.39 -2.95; Ni 2.03 2.84 -1.57; Ni -0.47 3.62 -1.63; Si -1.97 -1.83 -3.00; Ni -2.91 0.39 -2.94"}, "saddle of the hop in another direction": {"energy_over_the_lowest_site_eV": 2.716, "nearest_neighbours_A": "1 Ni at 2.48, 1 Ni at 2.49, 1 Si at 2.56", "height_over_the_clean_slab's_outermost_atom_A": 1.86, "most_displaced_atom_of_the_slab": "Si, by 0.86 Å", "adatom's_Bader_charge_e": 0.48, "adatom's_Hirshfeld_moment_muB": 3.6, "cell's_moment_muB": 4.1, "change_in_the_work_function_eV": -0.69, "adatom's_rough_share_of_the_motion_along_the_path": 0.79, "atoms_around_the_adatom_A": "Mo 0.00 0.00 0.00; Ni -1.21 0.49 -2.11; Ni 1.42 -0.43 -2.01; Si 0.52 1.87 -1.67; Si -1.87 -1.75 -1.83; Si 0.65 -2.90 -1.85; Si -0.15 -0.64 -3.64; Si 3.24 -1.85 -1.89; Ni -3.69 -0.32 -1.97"}, "other site 1": {"energy_over_the_lowest_site_eV": 0.057, "nearest_neighbours_A": "1 Si at 2.38, 1 Si at 2.42, 1 Si at 2.46, 1 Si at 2.48, 1 Ni at 2.61, 1 Ni at 2.67, 1 Ni at 2.84, 1 Ni at 2.86", "height_over_the_clean_slab's_outermost_atom_A": 0.66, "most_displaced_atom_of_the_slab": "Ni, by 0.75 Å", "adatom's_Bader_charge_e": 0.25, "adatom's_Hirshfeld_moment_muB": 0.52, "cell's_moment_muB": 0.78, "change_in_the_work_function_eV": -0.09, "atoms_around_the_adatom_A": "Mo 0.00 0.00 0.00; Si -0.23 1.00 -2.15; Si -2.35 0.13 -0.56; Si 0.29 -2.39 -0.50; Si 2.40 0.38 -0.49; Ni 1.04 2.35 -0.49; Ni 1.21 -0.89 -2.21; Ni -1.31 -1.42 -2.09; Ni -1.44 2.37 -0.67; Si 2.10 2.52 -2.42"}, "other site 2": {"energy_over_the_lowest_site_eV": 2.627, "nearest_neighbours_A": "1 Si at 2.42, 1 Ni at 2.48, 1 Ni at 2.69", "height_over_the_clean_slab's_outermost_atom_A": 2.04, "most_displaced_atom_of_the_slab": "Si, by 0.84 Å", "adatom's_Bader_charge_e": 0.37, "adatom's_Hirshfeld_moment_muB": 3.68, "cell's_moment_muB": 4.04, "change_in_the_work_function_eV": -0.8, "atoms_around_the_adatom_A": "Mo 0.00 0.00 0.00; Si -0.11 1.46 -1.93; Ni 0.78 -0.96 -2.15; Ni -1.75 -0.16 -2.04; Ni 3.26 -0.13 -2.08; Si 1.74 0.74 -3.50; Si -0.80 -1.13 -3.77; Si -2.52 -2.38 -2.06; Si 0.06 -3.47 -2.07; Si 2.60 -2.38 -2.08"}}, "clean_surface": {"work_function_eV": {"r²SCAN+rVV10": 4.83, "rev-vdW-DF2": 4.97, "RPBE": 4.65}, "top_layer's_d_band_centre_from_the_Fermi_level_eV": {"r²SCAN+rVV10": {"Ni": -1.93}}}, "free_atom": {"moment_muB": {"r²SCAN+rVV10": 6.0, "rev-vdW-DF2": 6.0, "RPBE": 6.0}}, "notes_on_the_results": {"doubts": ["At the saddle of the hop in another direction an atom far from the adatom has moved by 0.8 Å, so its energy probably depends on the cell's size.", "At the other site 2 an atom far from the adatom has moved by 0.8 Å, so its energy probably depends on the cell's size."]}, "run_times": ["r²SCAN+rVV10 relaxation of a clean slab (80 atoms): 416 s on 16 vCPUs (AMD EPYC).", "search for sites and paths on the learned potential PET-OMat-S v1.0.0 (81 atoms): 731 s on 8 vCPUs (AMD EPYC).", "r²SCAN+rVV10 single points that steer the search in the DFT code, 15 runs (81 atoms): 145 to 324 s each on 16 vCPUs (AMD EPYC).", "search for sites and paths on the learned potential PET-OMat-S v1.0.0, corrected to the DFT points so far, 4 runs (81 atoms): 432 to 1,042 s each on 8 vCPUs (AMD EPYC).", "r²SCAN+rVV10 points that settle a minimum, and its search for lower states, in the DFT code, 4 runs (81 atoms): 494 to 625 s each on 16 vCPUs (AMD EPYC).", "r²SCAN+rVV10 points that settle a saddle, and its search for lower states, in the DFT code, 3 runs (81 atoms): 665 to 813 s each on 16 vCPUs (AMD EPYC).", "r²SCAN+rVV10 single point of a clean slab, with the search for lower states, in the DFT code (80 atoms): 361 s on 16 vCPUs (AMD EPYC).", "r²SCAN+rVV10 states of a free atom in the DFT code (1 atoms): 32 s on 8 vCPUs (AMD EPYC).", "r²SCAN+rVV10 single points for the adatom's vibrations in the DFT code, 3 runs (81 atoms): 528 to 1,080 s each on 16 vCPUs (AMD EPYC).", "rev-vdW-DF2 relaxation of a clean slab, 2 runs (80 atoms): 69 to 359 s each on 16 vCPUs (AMD EPYC).", "rev-vdW-DF2 single point of a clean slab, with the search for lower states, in the DFT code (80 atoms): 268 s on 16 vCPUs (AMD EPYC).", "rev-vdW-DF2 states of a free atom in the DFT code (1 atoms): 18 s on 8 vCPUs (AMD EPYC).", "rev-vdW-DF2 points that settle a minimum, and its search for lower states, in the DFT code, 3 runs (81 atoms): 403 to 849 s each on 16 vCPUs (AMD EPYC).", "rev-vdW-DF2 points that settle a saddle, and its search for lower states, in the DFT code, 3 runs (81 atoms): 506 to 800 s each on 16 vCPUs (AMD EPYC).", "RPBE relaxation of a clean slab, 2 runs (80 atoms): 72 to 284 s each on 16 vCPUs (AMD EPYC).", "RPBE single point of a clean slab, with the search for lower states, in the DFT code (80 atoms): 242 s on 16 vCPUs (AMD EPYC).", "RPBE states of a free atom in the DFT code (1 atoms): 9 s on 8 vCPUs (AMD EPYC).", "RPBE points that settle a minimum, and its search for lower states, in the DFT code, 3 runs (81 atoms): 485 to 709 s each on 16 vCPUs (AMD EPYC).", "RPBE points that settle a saddle, and its search for lower states, in the DFT code, 3 runs (81 atoms): 283 to 452 s each on 16 vCPUs (AMD EPYC)."]}